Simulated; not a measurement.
{"formula": "TaW4Ir5", "space_group": "P4/mmm", "property": "plasma frequency and Fermi velocity", "method": {"name": "r²SCAN", "program": "The DFT code and BoltzTraP2 26.3.1", "known_error": "In our tests on 28 metals, its plasma frequencies missed the measured ones by 13% in the median and were mostly too high, most of all in the magnets Fe and FeSn, at 1.7 and 2.6 times the measured."}, "notes": ["BoltzTraP2 interpolated the bands from 2304 irreducible k-points. The sums over the Fermi surface are at 300 K, without spin–orbit coupling. The plasma frequency is Drude's, unscreened. All electrons are taken to have one mean free path λ, which isn't calculated. Correlations that make electrons heavier are left out."], "structure": {"cell": {"a": 2.778, "c": 19.525}, "sites": [["Ta", "1a", 0, 0, 0], ["W", "2g", 0, 0, 0.2007], ["W", "2g", 0, 0, 0.4004], ["Ir", "1d", 0.5, 0.5, 0.5], ["Ir", "2h", 0.5, 0.5, 0.104], ["Ir", "2h", 0.5, 0.5, 0.3016]], "relaxed_in": "r²SCAN", "starting_structure": "a calculated one from the Alexandria database"}, "values": {"plasma_frequency_eV": 7.0, "rms_fermi_velocity_1e5_m_per_s": 7.71, "resistivity_times_mean_free_path_1e-16_ohm_m2": 8.09, "lowest_plasma_frequency_eV": 5.64, "highest_plasma_frequency_eV": 7.58, "resistivity_times_mean_free_path_along_best_axis_1e-16_ohm_m2": 6.76, "resistivity_times_mean_free_path_along_worst_axis_1e-16_ohm_m2": 13.3}, "ground_state": {"method": "r²SCAN", "program": "dft", "energy_above_hull_meV_per_atom": 60, "magnetic_order": "none"}, "notes_on_the_results": {"notes": ["The plasma frequency is 7.58 eV in the ab plane and 5.64 along c, with a root mean square of 7.00. On their own k-mesh, these sums have 0.48 states per eV and atom at the Fermi level.", "The resistivity times λ is 6.76 × 10⁻¹⁶ Ω m² in the ab plane and 13.3 along c, with a harmonic mean of 8.09."]}, "run_times": {"this_property": ["r²SCAN single point with band energies (10 atoms, 288 k-points, bands at 77 k-points): 20 s on 4 vCPUs (Intel Xeon).", "r²SCAN single point with band energies, 10 runs (10 atoms, 288 k-points): from 10 s (bands at 161 k-points) to 24 s (bands at 320 k-points) on 16 vCPUs, summing to 2.7 min.", "BoltzTraP2, band interpolation and Boltzmann transport, 5 runs (10 atoms, 15 bands): from 20 s (77 irreducible k-points) to 74 s (2,304 irreducible k-points) on 4 vCPUs (AMD EPYC), summing to 3.2 min.", "Together these used 57 vCPU-minutes."]}}